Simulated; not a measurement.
{"series": "on Ge(100)-(2×1), with one OH and one H on each dimer, and every OH on the same side of the row: M(NMe₂)₄ binds at O–H and loses NMe₂ as HNMe₂", "what_changes": "the central atom M", "about": "These values are gathered from the members' own records, and the series may have further members that aren't given here. A pair of members is compared in the methods that have both. The methods disagree on it if two put it in opposite orders, each by more than any stated margin, and it's otherwise too close to tell if one is within that margin. Signs are counted likewise. A percentage is null where the mean size is within the margin. Agreement between methods doesn't show that they're right.", "quantities": [{"quantity": "the barrier from the lowest earlier minimum on the surface to the saddle, in eV", "methods_and_checks": [{"for": ["Hf", "Zr"], "about": "Plane-wave PAW DFT on slabs in the DFT code, with no zero-point terms. A learned potential proposed the structures, r²SCAN+rVV10 converged them, and any other method is a single point on those. This sort of step missed our check against measurements. Against 4 measured apparent activation energies, of silanes with silica's OH and of water with Al–CH₃, with zero-point terms added, r²SCAN+rVV10 was off by 0.27 eV on average (31% of their mean size), and too low in 2. On the same structures the error was 0.26 eV (30%) in HSE06-D3(BJ), 0.28 eV (33%) in rev-vdW-DF2, 0.48 eV (56%) in RPBE. Of 5 differences over 0.3 eV between those cases, r²SCAN+rVV10 had the right sign in 3, and was off by 0.45 eV (55%) on average. One reference was measured in supercritical CO₂, and one is our slope through two measured rates. No barrier of a metal precursor, or on a nitride, was checked. As a rough test of energies, one molecule's ligand exchanges in r²SCAN+rVV10 released this share of a whole cycle's measured heat, which includes the film's condensation: 72% for Al₂O₃. RPBE has no dispersion term, so can put a state that dispersion binds, as it does a large adsorbed molecule, far too high. The methods' agreement is therefore also counted without it. A value “on a cluster” is a hybrid's on the slab, corrected to the named method on a cluster that is cut from it, and so isn't independent of that hybrid's."}, {"for": ["Sn", "Ti"], "about": "Plane-wave PAW DFT on slabs in the DFT code, with no zero-point terms. A learned potential proposed the structures, r²SCAN+rVV10 converged them, and any other method is a single point on those. This sort of step missed our check against measurements. Against 4 measured apparent activation energies, of silanes with silica's OH and of water with Al–CH₃, with zero-point terms added, r²SCAN+rVV10 was off by 0.27 eV on average (31% of their mean size), and too low in 2. On the same structures the error was 0.26 eV (30%) in HSE06-D3(BJ), 0.28 eV (33%) in rev-vdW-DF2, 0.48 eV (56%) in RPBE. Of 5 differences over 0.3 eV between those cases, r²SCAN+rVV10 had the right sign in 3, and was off by 0.45 eV (55%) on average. One reference was measured in supercritical CO₂, and one is our slope through two measured rates. No barrier of a metal precursor, or on a nitride, was checked. As a rough test of energies, one molecule's ligand exchanges in r²SCAN+rVV10 released this share of a whole cycle's measured heat, which includes the film's condensation: 72% for Al₂O₃. RPBE has no dispersion term, so can put a state that dispersion binds, as it does a large adsorbed molecule, far too high. The methods' agreement is therefore also counted without it."}], "members": [{"member": "Hf", "note": "A path with no barrier was found."}, {"member": "Sn", "r²SCAN+rVV10": 0.03, "HSE06-D3(BJ)": 0.08, "rev-vdW-DF2": 0.05, "RPBE": 0.22, "ωB97M-V": 0.11}, {"member": "Ti", "note": "Its own record lists a doubt.", "r²SCAN+rVV10": 0.08, "HSE06-D3(BJ)": 0.13, "rev-vdW-DF2": 0.06, "RPBE": 0.12, "ωB97M-V": 0.19}, {"member": "Zr", "note": "A path with no barrier was found."}], "agreement": {"margin": 0.03, "all methods but RPBE": {"on_each_member's_sign": {"agree": 1, "disagree": 0, "too_close_to_tell": 1}, "on_each_pair's_order": {"agree": 0, "disagree": 0, "too_close_to_tell": 1}}, "all methods": {"on_each_member's_sign": {"agree": 1, "disagree": 0, "too_close_to_tell": 1}, "on_each_pair's_order": {"agree": 0, "disagree": 1}}, "HSE06-D3(BJ) against r²SCAN+rVV10": {"on_each_member's_sign": {"agree": 1, "disagree": 0, "too_close_to_tell": 1}, "on_each_pair's_order": {"agree": 1, "disagree": 0}, "mean_difference": 0.05, "mean_absolute_difference_as_percent_of_the_mean_size": 90.9, "mean_absolute_difference_in_changes_between_members_as_percent_of_their_mean_size": 0.0}, "rev-vdW-DF2 against r²SCAN+rVV10": {"on_each_member's_sign": {"agree": 1, "disagree": 0, "too_close_to_tell": 1}, "on_each_pair's_order": {"agree": 0, "disagree": 0, "too_close_to_tell": 1}, "mean_difference": 0.0, "mean_absolute_difference_as_percent_of_the_mean_size": 36.4, "mean_absolute_difference_in_changes_between_members_as_percent_of_their_mean_size": 80.0}, "ωB97M-V against r²SCAN+rVV10": {"on_each_member's_sign": {"agree": 1, "disagree": 0, "too_close_to_tell": 1}, "on_each_pair's_order": {"agree": 1, "disagree": 0}, "mean_difference": 0.095, "mean_absolute_difference_as_percent_of_the_mean_size": 172.7, "mean_absolute_difference_in_changes_between_members_as_percent_of_their_mean_size": 60.0}, "RPBE against r²SCAN+rVV10": {"on_each_member's_sign": {"agree": 1, "disagree": 0, "too_close_to_tell": 1}, "on_each_pair's_order": {"agree": 0, "disagree": 1}, "mean_difference": 0.115, "mean_absolute_difference_as_percent_of_the_mean_size": 209.1, "mean_absolute_difference_in_changes_between_members_as_percent_of_their_mean_size": 300.0}}}, {"quantity": "the largest rise on the whole way from the reactants to the products, any desorption included, in eV", "methods_and_checks": [{"for": ["Hf", "Zr"], "about": "Plane-wave PAW DFT on slabs in the DFT code, with no zero-point terms. A learned potential proposed the structures, r²SCAN+rVV10 converged them, and any other method is a single point on those. This sort of step missed our check against measurements. Against 4 measured apparent activation energies, of silanes with silica's OH and of water with Al–CH₃, with zero-point terms added, r²SCAN+rVV10 was off by 0.27 eV on average (31% of their mean size), and too low in 2. On the same structures the error was 0.26 eV (30%) in HSE06-D3(BJ), 0.28 eV (33%) in rev-vdW-DF2, 0.48 eV (56%) in RPBE. Of 5 differences over 0.3 eV between those cases, r²SCAN+rVV10 had the right sign in 3, and was off by 0.45 eV (55%) on average. One reference was measured in supercritical CO₂, and one is our slope through two measured rates. No barrier of a metal precursor, or on a nitride, was checked. As a rough test of energies, one molecule's ligand exchanges in r²SCAN+rVV10 released this share of a whole cycle's measured heat, which includes the film's condensation: 72% for Al₂O₃. RPBE has no dispersion term, so can put a state that dispersion binds, as it does a large adsorbed molecule, far too high. The methods' agreement is therefore also counted without it. A value “on a cluster” is a hybrid's on the slab, corrected to the named method on a cluster that is cut from it, and so isn't independent of that hybrid's."}, {"for": ["Sn", "Ti"], "about": "Plane-wave PAW DFT on slabs in the DFT code, with no zero-point terms. A learned potential proposed the structures, r²SCAN+rVV10 converged them, and any other method is a single point on those. This sort of step missed our check against measurements. Against 4 measured apparent activation energies, of silanes with silica's OH and of water with Al–CH₃, with zero-point terms added, r²SCAN+rVV10 was off by 0.27 eV on average (31% of their mean size), and too low in 2. On the same structures the error was 0.26 eV (30%) in HSE06-D3(BJ), 0.28 eV (33%) in rev-vdW-DF2, 0.48 eV (56%) in RPBE. Of 5 differences over 0.3 eV between those cases, r²SCAN+rVV10 had the right sign in 3, and was off by 0.45 eV (55%) on average. One reference was measured in supercritical CO₂, and one is our slope through two measured rates. No barrier of a metal precursor, or on a nitride, was checked. As a rough test of energies, one molecule's ligand exchanges in r²SCAN+rVV10 released this share of a whole cycle's measured heat, which includes the film's condensation: 72% for Al₂O₃. RPBE has no dispersion term, so can put a state that dispersion binds, as it does a large adsorbed molecule, far too high. The methods' agreement is therefore also counted without it."}], "members": [{"member": "Hf", "note": "A path with no barrier was found. The rise from the adsorbed complex is unknown."}, {"member": "Sn", "r²SCAN+rVV10": 0.46, "HSE06-D3(BJ)": 0.31, "rev-vdW-DF2": 0.33, "RPBE": 0.77, "ωB97M-V": 0.39}, {"member": "Ti", "note": "Its own record lists a doubt.", "r²SCAN+rVV10": 0.18, "HSE06-D3(BJ)": 0.13, "rev-vdW-DF2": 0.07, "RPBE": 0.57, "ωB97M-V": 0.19}, {"member": "Zr", "note": "A path with no barrier was found. The rise from the adsorbed complex is unknown."}], "agreement": {"margin": 0.03, "all methods but RPBE": {"on_each_member's_sign": {"agree": 2, "disagree": 0}, "on_each_pair's_order": {"agree": 1, "disagree": 0}}, "all methods": {"on_each_member's_sign": {"agree": 2, "disagree": 0}, "on_each_pair's_order": {"agree": 1, "disagree": 0}}, "HSE06-D3(BJ) against r²SCAN+rVV10": {"on_each_member's_sign": {"agree": 2, "disagree": 0}, "on_each_pair's_order": {"agree": 1, "disagree": 0}, "mean_difference": -0.1, "mean_absolute_difference_as_percent_of_the_mean_size": 31.2, "mean_absolute_difference_in_changes_between_members_as_percent_of_their_mean_size": 35.7}, "rev-vdW-DF2 against r²SCAN+rVV10": {"on_each_member's_sign": {"agree": 2, "disagree": 0}, "on_each_pair's_order": {"agree": 1, "disagree": 0}, "mean_difference": -0.12, "mean_absolute_difference_as_percent_of_the_mean_size": 37.5, "mean_absolute_difference_in_changes_between_members_as_percent_of_their_mean_size": 7.1}, "ωB97M-V against r²SCAN+rVV10": {"on_each_member's_sign": {"agree": 2, "disagree": 0}, "on_each_pair's_order": {"agree": 1, "disagree": 0}, "mean_difference": -0.03, "mean_absolute_difference_as_percent_of_the_mean_size": 12.5, "mean_absolute_difference_in_changes_between_members_as_percent_of_their_mean_size": 28.6}, "RPBE against r²SCAN+rVV10": {"on_each_member's_sign": {"agree": 2, "disagree": 0}, "on_each_pair's_order": {"agree": 1, "disagree": 0}, "mean_difference": 0.35, "mean_absolute_difference_as_percent_of_the_mean_size": 109.4, "mean_absolute_difference_in_changes_between_members_as_percent_of_their_mean_size": 28.6}}}, {"quantity": "the saddle's energy from the gas, in eV", "methods_and_checks": [{"for": ["Hf", "Zr"], "about": "Plane-wave PAW DFT on slabs in the DFT code, with no zero-point terms. A learned potential proposed the structures, r²SCAN+rVV10 converged them, and any other method is a single point on those. This sort of step missed our check against measurements. Against 4 measured apparent activation energies, of silanes with silica's OH and of water with Al–CH₃, with zero-point terms added, r²SCAN+rVV10 was off by 0.27 eV on average (31% of their mean size), and too low in 2. On the same structures the error was 0.26 eV (30%) in HSE06-D3(BJ), 0.28 eV (33%) in rev-vdW-DF2, 0.48 eV (56%) in RPBE. Of 5 differences over 0.3 eV between those cases, r²SCAN+rVV10 had the right sign in 3, and was off by 0.45 eV (55%) on average. One reference was measured in supercritical CO₂, and one is our slope through two measured rates. No barrier of a metal precursor, or on a nitride, was checked. As a rough test of energies, one molecule's ligand exchanges in r²SCAN+rVV10 released this share of a whole cycle's measured heat, which includes the film's condensation: 72% for Al₂O₃. RPBE has no dispersion term, so can put a state that dispersion binds, as it does a large adsorbed molecule, far too high. The methods' agreement is therefore also counted without it. A value “on a cluster” is a hybrid's on the slab, corrected to the named method on a cluster that is cut from it, and so isn't independent of that hybrid's."}, {"for": ["Sn", "Ti"], "about": "Plane-wave PAW DFT on slabs in the DFT code, with no zero-point terms. A learned potential proposed the structures, r²SCAN+rVV10 converged them, and any other method is a single point on those. This sort of step missed our check against measurements. Against 4 measured apparent activation energies, of silanes with silica's OH and of water with Al–CH₃, with zero-point terms added, r²SCAN+rVV10 was off by 0.27 eV on average (31% of their mean size), and too low in 2. On the same structures the error was 0.26 eV (30%) in HSE06-D3(BJ), 0.28 eV (33%) in rev-vdW-DF2, 0.48 eV (56%) in RPBE. Of 5 differences over 0.3 eV between those cases, r²SCAN+rVV10 had the right sign in 3, and was off by 0.45 eV (55%) on average. One reference was measured in supercritical CO₂, and one is our slope through two measured rates. No barrier of a metal precursor, or on a nitride, was checked. As a rough test of energies, one molecule's ligand exchanges in r²SCAN+rVV10 released this share of a whole cycle's measured heat, which includes the film's condensation: 72% for Al₂O₃. RPBE has no dispersion term, so can put a state that dispersion binds, as it does a large adsorbed molecule, far too high. The methods' agreement is therefore also counted without it."}], "members": [{"member": "Hf", "note": "A path with no barrier was found."}, {"member": "Sn", "r²SCAN+rVV10": -1.15, "HSE06-D3(BJ)": -1.11, "rev-vdW-DF2": -0.98, "RPBE": 0.77, "ωB97M-V": -1.02}, {"member": "Ti", "note": "Its own record lists a doubt.", "r²SCAN+rVV10": -0.9, "HSE06-D3(BJ)": -0.87, "rev-vdW-DF2": -0.84, "RPBE": 0.57, "ωB97M-V": -0.74}, {"member": "Zr", "note": "A path with no barrier was found."}], "agreement": {"margin": 0.03, "all methods but RPBE": {"on_each_member's_sign": {"agree": 2, "disagree": 0}, "on_each_pair's_order": {"agree": 1, "disagree": 0}}, "all methods": {"on_each_member's_sign": {"agree": 0, "disagree": 2}, "on_each_pair's_order": {"agree": 0, "disagree": 1}}, "HSE06-D3(BJ) against r²SCAN+rVV10": {"on_each_member's_sign": {"agree": 2, "disagree": 0}, "on_each_pair's_order": {"agree": 1, "disagree": 0}, "mean_difference": 0.035, "mean_absolute_difference_as_percent_of_the_mean_size": 3.4, "mean_absolute_difference_in_changes_between_members_as_percent_of_their_mean_size": 4.0}, "rev-vdW-DF2 against r²SCAN+rVV10": {"on_each_member's_sign": {"agree": 2, "disagree": 0}, "on_each_pair's_order": {"agree": 1, "disagree": 0}, "mean_difference": 0.115, "mean_absolute_difference_as_percent_of_the_mean_size": 11.2, "mean_absolute_difference_in_changes_between_members_as_percent_of_their_mean_size": 44.0}, "ωB97M-V against r²SCAN+rVV10": {"on_each_member's_sign": {"agree": 2, "disagree": 0}, "on_each_pair's_order": {"agree": 1, "disagree": 0}, "mean_difference": 0.145, "mean_absolute_difference_as_percent_of_the_mean_size": 14.1, "mean_absolute_difference_in_changes_between_members_as_percent_of_their_mean_size": 12.0}, "RPBE against r²SCAN+rVV10": {"on_each_member's_sign": {"agree": 0, "disagree": 2}, "on_each_pair's_order": {"agree": 0, "disagree": 1}, "mean_difference": 1.69, "mean_absolute_difference_as_percent_of_the_mean_size": 165.4, "mean_absolute_difference_in_changes_between_members_as_percent_of_their_mean_size": 180.0}}}, {"quantity": "the adsorption energy, in eV", "methods_and_checks": [{"for": ["Hf", "Zr"], "about": "Plane-wave PAW DFT on slabs in the DFT code, with no zero-point terms. A learned potential proposed the structures, r²SCAN+rVV10 converged them, and any other method is a single point on those. This sort of step missed our check against measurements. Against 4 measured apparent activation energies, of silanes with silica's OH and of water with Al–CH₃, with zero-point terms added, r²SCAN+rVV10 was off by 0.27 eV on average (31% of their mean size), and too low in 2. On the same structures the error was 0.26 eV (30%) in HSE06-D3(BJ), 0.28 eV (33%) in rev-vdW-DF2, 0.48 eV (56%) in RPBE. Of 5 differences over 0.3 eV between those cases, r²SCAN+rVV10 had the right sign in 3, and was off by 0.45 eV (55%) on average. One reference was measured in supercritical CO₂, and one is our slope through two measured rates. No barrier of a metal precursor, or on a nitride, was checked. As a rough test of energies, one molecule's ligand exchanges in r²SCAN+rVV10 released this share of a whole cycle's measured heat, which includes the film's condensation: 72% for Al₂O₃. RPBE has no dispersion term, so can put a state that dispersion binds, as it does a large adsorbed molecule, far too high. The methods' agreement is therefore also counted without it. A value “on a cluster” is a hybrid's on the slab, corrected to the named method on a cluster that is cut from it, and so isn't independent of that hybrid's."}, {"for": ["Sn", "Ti"], "about": "Plane-wave PAW DFT on slabs in the DFT code, with no zero-point terms. A learned potential proposed the structures, r²SCAN+rVV10 converged them, and any other method is a single point on those. This sort of step missed our check against measurements. Against 4 measured apparent activation energies, of silanes with silica's OH and of water with Al–CH₃, with zero-point terms added, r²SCAN+rVV10 was off by 0.27 eV on average (31% of their mean size), and too low in 2. On the same structures the error was 0.26 eV (30%) in HSE06-D3(BJ), 0.28 eV (33%) in rev-vdW-DF2, 0.48 eV (56%) in RPBE. Of 5 differences over 0.3 eV between those cases, r²SCAN+rVV10 had the right sign in 3, and was off by 0.45 eV (55%) on average. One reference was measured in supercritical CO₂, and one is our slope through two measured rates. No barrier of a metal precursor, or on a nitride, was checked. As a rough test of energies, one molecule's ligand exchanges in r²SCAN+rVV10 released this share of a whole cycle's measured heat, which includes the film's condensation: 72% for Al₂O₃. RPBE has no dispersion term, so can put a state that dispersion binds, as it does a large adsorbed molecule, far too high. The methods' agreement is therefore also counted without it."}], "members": [{"member": "Hf", "r²SCAN+rVV10": -1.31, "HSE06-D3(BJ)": -1.32, "rev-vdW-DF2": -1.11, "RPBE": 0.69, "ωB97M-V on a cluster": -1.44}, {"member": "Sn", "r²SCAN+rVV10": -1.18, "HSE06-D3(BJ)": -1.19, "rev-vdW-DF2": -1.03, "RPBE": 0.55, "ωB97M-V": -1.13}, {"member": "Ti", "note": "Its own record lists a doubt.", "r²SCAN+rVV10": -0.97, "HSE06-D3(BJ)": -1.0, "rev-vdW-DF2": -0.9, "RPBE": 0.45, "ωB97M-V": -0.93}, {"member": "Zr", "r²SCAN+rVV10": -1.35, "HSE06-D3(BJ)": -1.36, "rev-vdW-DF2": -1.16, "RPBE": 0.62, "ωB97M-V on a cluster": -1.39}], "agreement": {"margin": 0.03, "all methods but RPBE and ωB97M-V on a cluster": {"on_each_member's_sign": {"agree": 4, "disagree": 0}, "on_each_pair's_order": {"agree": 6, "disagree": 0}}, "all methods": {"on_each_member's_sign": {"agree": 0, "disagree": 4}, "on_each_pair's_order": {"agree": 0, "disagree": 6}}, "HSE06-D3(BJ) against r²SCAN+rVV10": {"on_each_member's_sign": {"agree": 4, "disagree": 0}, "on_each_pair's_order": {"agree": 6, "disagree": 0}, "mean_difference": -0.015, "mean_absolute_difference_as_percent_of_the_mean_size": 1.2, "mean_absolute_difference_in_changes_between_members_as_percent_of_their_mean_size": 4.7}, "rev-vdW-DF2 against r²SCAN+rVV10": {"on_each_member's_sign": {"agree": 4, "disagree": 0}, "on_each_pair's_order": {"agree": 6, "disagree": 0}, "mean_difference": 0.152, "mean_absolute_difference_as_percent_of_the_mean_size": 12.7, "mean_absolute_difference_in_changes_between_members_as_percent_of_their_mean_size": 33.9}, "ωB97M-V against r²SCAN+rVV10": {"on_each_member's_sign": {"agree": 2, "disagree": 0}, "on_each_pair's_order": {"agree": 1, "disagree": 0}, "mean_difference": 0.045, "mean_absolute_difference_as_percent_of_the_mean_size": 4.2, "mean_absolute_difference_in_changes_between_members_as_percent_of_their_mean_size": 4.8}, "RPBE against r²SCAN+rVV10": {"on_each_member's_sign": {"agree": 0, "disagree": 4}, "on_each_pair's_order": {"agree": 1, "disagree": 5}, "mean_difference": 1.78, "mean_absolute_difference_as_percent_of_the_mean_size": 148.0, "mean_absolute_difference_in_changes_between_members_as_percent_of_their_mean_size": 155.9}, "ωB97M-V on a cluster against r²SCAN+rVV10": {"on_each_member's_sign": {"agree": 2, "disagree": 0}, "on_each_pair's_order": {"agree": 0, "disagree": 1}, "mean_difference": -0.085, "mean_absolute_difference_as_percent_of_the_mean_size": 6.4, "mean_absolute_difference_in_changes_between_members_as_percent_of_their_mean_size": 225.0}}}, {"quantity": "the reaction energy, in eV", "methods_and_checks": [{"for": ["Hf", "Zr"], "about": "Plane-wave PAW DFT on slabs in the DFT code, with no zero-point terms. A learned potential proposed the structures, r²SCAN+rVV10 converged them, and any other method is a single point on those. This sort of step missed our check against measurements. Against 4 measured apparent activation energies, of silanes with silica's OH and of water with Al–CH₃, with zero-point terms added, r²SCAN+rVV10 was off by 0.27 eV on average (31% of their mean size), and too low in 2. On the same structures the error was 0.26 eV (30%) in HSE06-D3(BJ), 0.28 eV (33%) in rev-vdW-DF2, 0.48 eV (56%) in RPBE. Of 5 differences over 0.3 eV between those cases, r²SCAN+rVV10 had the right sign in 3, and was off by 0.45 eV (55%) on average. One reference was measured in supercritical CO₂, and one is our slope through two measured rates. No barrier of a metal precursor, or on a nitride, was checked. As a rough test of energies, one molecule's ligand exchanges in r²SCAN+rVV10 released this share of a whole cycle's measured heat, which includes the film's condensation: 72% for Al₂O₃. RPBE has no dispersion term, so can put a state that dispersion binds, as it does a large adsorbed molecule, far too high. The methods' agreement is therefore also counted without it. A value “on a cluster” is a hybrid's on the slab, corrected to the named method on a cluster that is cut from it, and so isn't independent of that hybrid's."}, {"for": ["Sn", "Ti"], "about": "Plane-wave PAW DFT on slabs in the DFT code, with no zero-point terms. A learned potential proposed the structures, r²SCAN+rVV10 converged them, and any other method is a single point on those. This sort of step missed our check against measurements. Against 4 measured apparent activation energies, of silanes with silica's OH and of water with Al–CH₃, with zero-point terms added, r²SCAN+rVV10 was off by 0.27 eV on average (31% of their mean size), and too low in 2. On the same structures the error was 0.26 eV (30%) in HSE06-D3(BJ), 0.28 eV (33%) in rev-vdW-DF2, 0.48 eV (56%) in RPBE. Of 5 differences over 0.3 eV between those cases, r²SCAN+rVV10 had the right sign in 3, and was off by 0.45 eV (55%) on average. One reference was measured in supercritical CO₂, and one is our slope through two measured rates. No barrier of a metal precursor, or on a nitride, was checked. As a rough test of energies, one molecule's ligand exchanges in r²SCAN+rVV10 released this share of a whole cycle's measured heat, which includes the film's condensation: 72% for Al₂O₃. RPBE has no dispersion term, so can put a state that dispersion binds, as it does a large adsorbed molecule, far too high. The methods' agreement is therefore also counted without it."}], "members": [{"member": "Hf", "r²SCAN+rVV10": -1.47, "HSE06-D3(BJ)": -1.59, "rev-vdW-DF2": -1.33, "RPBE": -0.48, "ωB97M-V on a cluster": -1.59}, {"member": "Sn", "r²SCAN+rVV10": -1.21, "HSE06-D3(BJ)": -1.29, "rev-vdW-DF2": -1.11, "RPBE": -0.4, "ωB97M-V": -1.16}, {"member": "Ti", "note": "Its own record lists a doubt.", "r²SCAN+rVV10": -1.4, "HSE06-D3(BJ)": -1.52, "rev-vdW-DF2": -1.3, "RPBE": -0.61, "ωB97M-V": -1.43}, {"member": "Zr", "r²SCAN+rVV10": -1.5, "HSE06-D3(BJ)": -1.63, "rev-vdW-DF2": -1.4, "RPBE": -0.73}], "agreement": {"margin": 0.03, "all methods but RPBE and ωB97M-V on a cluster": {"on_each_member's_sign": {"agree": 4, "disagree": 0}, "on_each_pair's_order": {"agree": 4, "disagree": 0, "too_close_to_tell": 2}}, "all methods": {"on_each_member's_sign": {"agree": 4, "disagree": 0}, "on_each_pair's_order": {"agree": 4, "disagree": 1, "too_close_to_tell": 1}}, "HSE06-D3(BJ) against r²SCAN+rVV10": {"on_each_member's_sign": {"agree": 4, "disagree": 0}, "on_each_pair's_order": {"agree": 5, "disagree": 0, "too_close_to_tell": 1}, "mean_difference": -0.113, "mean_absolute_difference_as_percent_of_the_mean_size": 8.1, "mean_absolute_difference_in_changes_between_members_as_percent_of_their_mean_size": 16.0}, "rev-vdW-DF2 against r²SCAN+rVV10": {"on_each_member's_sign": {"agree": 4, "disagree": 0}, "on_each_pair's_order": {"agree": 4, "disagree": 0, "too_close_to_tell": 2}, "mean_difference": 0.11, "mean_absolute_difference_as_percent_of_the_mean_size": 7.9, "mean_absolute_difference_in_changes_between_members_as_percent_of_their_mean_size": 12.8}, "ωB97M-V against r²SCAN+rVV10": {"on_each_member's_sign": {"agree": 2, "disagree": 0}, "on_each_pair's_order": {"agree": 1, "disagree": 0}, "mean_difference": 0.01, "mean_absolute_difference_as_percent_of_the_mean_size": 3.1, "mean_absolute_difference_in_changes_between_members_as_percent_of_their_mean_size": 42.1}, "RPBE against r²SCAN+rVV10": {"on_each_member's_sign": {"agree": 4, "disagree": 0}, "on_each_pair's_order": {"agree": 4, "disagree": 1, "too_close_to_tell": 1}, "mean_difference": 0.84, "mean_absolute_difference_as_percent_of_the_mean_size": 60.2, "mean_absolute_difference_in_changes_between_members_as_percent_of_their_mean_size": 72.3}}}]}